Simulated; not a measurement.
{"formula": "TmNi2B2C", "space_group": "I4/mmm", "property": "sound speeds, the Debye temperature, and rough estimates of the thermal conductivity", "method": {"name": "Christoffel's equation for sound, starting from the crystal as relaxed in vdW-DF2", "program": "VASP 6.6.1", "run_in": "vdW-DF2", "by_quantity": ["Debye temperature, longitudinal speed of sound, transverse speed of sound: vdW-DF2, from the elastic constants"], "in_general": "The elastic constants, from strained cells in the ground state's own method, give the speeds and the Debye temperature. Cahill's model gives the conductivity of a glass, and Slack's formula a rough one for the crystal, with no scattering calculated and the anharmonicity guessed from Poisson's ratio. In our test on 51 measured crystals, with r²SCAN's elastic constants, Slack's was typically off by a factor of 2.6, either way. The ground state's own program gives the stresses. Our own scripts fit the elastic constants to them, and apply the published formulas.", "caveats": ["Our PAW files hold the 4f electrons of Tm in the core, as those of a trivalent ion, so its 4f moments and levels are left out unless a method treats that shell by name."]}, "values": {"longitudinal_sound_speed_of_a_polycrystal_in_km/s": 5.63, "shear_sound_speed_of_a_polycrystal_in_km/s": 2.87, "Debye_mean_of_the_sound_speeds_in_km/s": 3.19, "highest_sound_speed_in_any_direction_in_km/s": 6.16, "lowest_sound_speed_in_any_direction_in_km/s": 2.52, "acoustic_impedance_of_a_polycrystal_in_MRayl": 44.0, "Debye_temperature_from_the_elastic_constants_in_K": 423, "least_lattice_thermal_conductivity_at_300_K_by_Cahill's_model_in_W/(m_K)": 1.08, "lattice_thermal_conductivity_at_300_K_by_Slack's_formula_in_W/(m_K)": null}, "structure": {"cell": {"a": 3.574, "c": 10.629}, "sites": [["Tm", "2a", 0, 0, 0], ["Ni", "4d", 0, 0.5, 0.25], ["B", "4e", 0, 0, 0.3606], ["C", "2b", 0, 0, 0.5]], "relaxed_in": "vdW-DF2", "starting_structure": "a calculated one from the Materials Project"}, "notes_on_the_results": {"notes": ["Sound, from the elastic constants by VASP's vdW-DF2: in a polycrystal 5.63 km/s lengthwise and 2.87 in shear, from a bulk modulus of 161 GPa, a shear modulus of 64.6 GPa and a density of 7.82 g/cm³. Its acoustic impedance is 44.0 MRayl.", "The three waves' speeds in km/s are 5.58, 3.76 and 2.52 along a; 5.67, 2.52 and 2.52 along c. Over all directions they range from 2.52 to 6.16.", "Debye temperature: 423 K, from a mean speed of 3.19 km/s, which is over the single crystal's directions and weights the slowest waves most.", "Cahill's model gives 1.08 W/(m K) at 300 K for the conductivity that its lattice would have as a glass, which is roughly the least that it could have.", "In vdW-DF2 it is a metal, whose electrons carry and scatter heat, so Slack's estimate is left out."]}, "run_times": {"this_calculation": ["The learned potential PET-OMat, finite-difference Hessian to precondition DFT's relaxation, 4 runs (6 atoms): 8 to 9 s each on 4 vCPUs (AMD EPYC), summing to 33 s.", "VASP, vdW-DF2 relaxation in a fixed cell for the elastic constants, 4 runs (6 atoms, 19×19×19 k-mesh): from 17 min (4 steps) to 75 min (3 steps) on 16 vCPUs (AMD EPYC), summing to 2.7 h.", "Together these used 43 vCPU-hours."]}}